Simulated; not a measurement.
{"formula": "Na2In2Te3S", "space_group": "C2", "property": "relaxed structure and formation energy", "method": {"name": "r²SCAN+rVV10", "program": "dft"}, "notes": ["A learned potential took the relaxation's first steps, and DFT finished it. No distortion of lower symmetry was looked for, except any that an order of spins or orbitals brings, so the crystal may be unstable against one.", "The values with spin–orbit coupling rest on a further run, with no atom moved. All the others leave it out.", "The hull is built from a list of measured and predicted phases of these elements, in the same method. Most of those were relaxed by a learned potential and then loosely by DFT, which in a few left the potential's cell as it was.", "A label such as Te1 counts that element's sites, in the structure's order.", "The formation energy is relative to bcc Na, fcc In, trigonal Te and orthorhombic S₈.", "Our list of phases has no other structure of this formula, so none was compared.", "The gap in r²SCAN+rVV10 is typically 20 to 30% too narrow, by our tests.", "With spin–orbit coupling a gap in r²SCAN+rVV10 is usually too narrow, so it needn't be nearer the real one than the gap without."], "values": {"formation_energy_eV_per_atom": -0.788, "energy_above_hull_meV_per_atom": 39, "cohesive_energy_eV_per_atom": 3.06, "band_gap_eV": 1.86, "gap_is_direct": true, "least_direct_gap_eV": 1.86, "density_g_per_cm3": 4.25, "volume_Å3_per_atom": 33.75, "magnetic_order": "none", "formation_energy_with_spin_orbit_eV_per_atom": -0.785, "band_gap_with_spin_orbit_eV": 1.75, "least_direct_gap_with_spin_orbit_eV": 1.75, "dimensions_of_bonding": 3, "is_polar": true, "nearest_neighbours_Å": {"In–S": 2.48, "Na–S": 2.75, "In–Te": 2.78}, "neighbours": {"Na": "1 S at 2.75 Å and 3 Te (1 at 3.09, 1 at 3.10 and 1 at 3.13 Å) [NaSTe₃, with angles of 90 to 138°]", "In": "1 S at 2.48 Å and 3 Te (2 at 2.78 and 1 at 2.79 Å) [InSTe₃ tetrahedron, angles 101 to 121°]", "Te1": "2 In at 2.79 Å (111° apart) and 2 Na at 3.13 Å", "Te2": "2 In at 2.78 Å (109° apart) and 2 Na at 3.09 and 3.10 Å", "S": "2 In at 2.48 Å (112° apart) and 2 Na at 2.75 Å"}, "shortest_distances_of_other_pairs_Å": {"Na–Na": 3.94}, "lowest_mixture_of_other_formulas": [{"formula": "NaInTe2", "space_group": "I4/mcm", "share_of_atoms": 0.75, "formation_energy_eV_per_atom": -0.729, "structure_is_from": "the Materials Project"}, {"formula": "NaInS2", "space_group": "R-3m", "share_of_atoms": 0.25, "formation_energy_eV_per_atom": -1.121, "structure_is_from": "the Materials Project"}], "energy_above_that_mixture_meV_per_atom": 39}, "structure": {"cell": {"a": 12.537, "b": 7.181, "c": 7.009, "beta": 121.15}, "sites": [["Na", "4c", 0.0986, 0, 0.8288], ["In", "4c", 0.1209, 0.4598, 0.3833], ["Te", "2a", 0, 0.6796, 0], ["Te", "4c", 0.2485, 0.714, 0.7278], ["S", "2b", 0, 0.2664, 0.5]], "relaxed_in": "r²SCAN+rVV10", "before_relaxation": {"source": "a calculated one from the Open Quantum Materials Database", "space_group": "C2", "cell": {"a": 13.391, "b": 7.038, "c": 6.865, "beta": 117.83}, "sites": [["Na", "4c", 0.1064, 0, 0.8312], ["In", "4c", 0.1211, 0.4565, 0.3821], ["Te", "2a", 0, 0.6801, 0], ["Te", "4c", 0.2485, 0.7089, 0.7293], ["S", "2b", 0, 0.2639, 0.5]]}}, "notes_on_the_results": {"notes": ["Through its 3 Te and 1 S, Na shares corners with 4 Na (Na–S/Te–Na 85 to 104°) and 8 In. Through its 3 Te and 1 S, In shares corners with 8 Na and 4 In (In–S/Te–In 109 to 112°).", "No moments survive from a start with parallel spins.", "The band gap is direct, at Γ."], "on_the_method": {"known_error": "On compounds with a large volume per atom in our tests, it missed measured formation enthalpies by 0.06 eV per atom and volumes by 1.7% on average. Its competing phases and elements may have used any of our builds. Put on one zero, their energies agreed within 0.13 meV per atom in nine of ten, but about one magnetic run in fifty ended in another state."}}, "run_times": {"relaxation_and_ground_state": ["The learned potential PET-MAD, first guess at the structure, which DFT may not use (8 atoms): 12 s on 4 vCPUs (AMD EPYC).", "r²SCAN+rVV10 single point, 3 runs (8 atoms): from 4 s (24 k-points) to 36 s (144 k-points) on 4 vCPUs, summing to 55 s.", "r²SCAN+rVV10 relaxation (8 atoms, 32 k-points, 7 steps): 14 s on 4 vCPUs (AMD EPYC).", "r²SCAN+rVV10 single point with band energies (8 atoms, 48 k-points, bands at 88 k-points): 10 s on 16 vCPUs (AMD EPYC).", "r²SCAN+rVV10 single point with band energies (8 atoms, 48 k-points, bands at 5 k-points): 12 s on 4 vCPUs (Intel Xeon).", "r²SCAN+rVV10+SOC single point with band energies, 2 runs (8 atoms, 24 k-points): 8 s (with a search for the band edges over many further k-points) and 12 s (bands at 10 k-points) on 16 vCPUs.", "Together these used 14 vCPU-minutes."]}}